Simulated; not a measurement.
{"formula": "Hg5I2", "space_group": "C2/m", "property": "effective masses", "method": {"name": "r²SCAN+rVV10 without spin–orbit coupling or phonons, as the bare bands' conductivity masses, averaged over each edge's carriers at 300 K", "program": "The DFT code and BoltzTraP2 26.3.1", "known_error": "In our tests against HSE06 with spin–orbit coupling, r²SCAN's mean masses were 8% off for the electrons of 12 semiconductors and 13% off for the holes of nine, which were mostly too light."}, "notes": ["A carrier's mass is the harmonic mean over directions.", "The distance to the next band is the least at one k-point, among the states within 0.1 eV of the edge.", "Spin–orbit coupling on its heavy atoms can change the masses markedly.", "Coordinates of k are in the reciprocal axes of the conventional cell.", "The remaining notes are on the crystal's structure and ground state.", "Without spin–orbit coupling, a narrow gap in r²SCAN+rVV10 of a compound of Sb, Te, Hg or Tl can be too wide as well as too narrow.", "With spin–orbit coupling a gap in r²SCAN+rVV10 is usually too narrow, so it needn't be nearer the real one than the gap without."], "values": {"electron_mass_mₑ": 0.1, "electron_masses_by_direction_mₑ": {"along b": 0.072, "at 2° from c": 0.089, "at 2° from the normal to the bc plane": 0.23}, "electron_density_of_states_mass_mₑ": 0.11, "effective_density_of_conduction_states_at_300_K_per_cm3": 8.8e+17, "conduction_bottom_at": "Γ", "distance_to_the_next_conduction_band_eV": 0.51, "hole_mass_mₑ": 0.58, "hole_masses_by_direction_mₑ": {"along b": 0.41, "at 2° from the normal to the ab plane": 0.63, "at 2° from a": 0.85}, "hole_density_of_states_mass_mₑ": 2.1, "effective_density_of_valence_states_at_300_K_per_cm3": 7.8e+19, "valence_top_at": "near k = (0.73, 0, 0.06)", "distance_to_the_next_valence_band_eV": 0.31}, "structure": {"cell": {"a": 11.493, "b": 6.673, "c": 6.926, "beta": 124.67}, "sites": [["Hg", "2a", 0, 0, 0], ["Hg", "4e", 0.25, 0.25, 0], ["Hg", "4i", 0.1267, 0, 0.5396], ["I", "4i", 0.3929, 0, 0.628]], "relaxed_in": "r²SCAN+rVV10", "starting_structure": "a calculated one from the Alexandria database"}, "ground_state": {"method": "r²SCAN+rVV10", "program": "dft", "energy_above_hull_meV_per_atom": 17, "magnetic_order": "none"}, "run_times": {"this_property": ["r²SCAN+rVV10 single point with band energies, 5 runs (7 atoms, 5×5×5 k-mesh): from 10 s (bands at 76 k-points) to 16 s (bands at 320 k-points) on 16 vCPUs, summing to 63 s.", "r²SCAN+rVV10 single point with band energies (7 atoms, 5×5×5 k-mesh, bands at 1 k-point): 14 s on 4 vCPUs (Intel Xeon).", "BoltzTraP2, band interpolation and Boltzmann transport (7 atoms, 3 bands, 590 irreducible k-points): 5 s on 4 vCPUs (AMD EPYC).", "Together these used 18 vCPU-minutes."]}}